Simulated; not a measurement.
{"material": "amorphous Zr₀.₆Mg₀.₄O₁.₆ on GaN", "family": "amorphous insulators on GaN and silicon carbide", "design": {"channel": "GaN", "host": "Zr", "guest": "Mg", "share": 0.4, "nitrogen": 0}, "what": "one cell of amorphous Zr₀.₆Mg₀.₄O₁.₆", "formula": "Mg16Zr24O64", "method": "Quenched from the melt with the learned potential PET-MAD, which also gave the vibrations, and relaxed with its cell in r²SCAN (our DFT code). The gap with vibrations is from one snapshot, so its difference from the gap at rest is noisy. A gap is at Γ. It passes over one filled level for every 20 anions, and up to as many empty ones that are spread over fewer than ten atoms. The optical permittivity is from r²SCAN in VASP.", "check_against_measurements": {"summary": "Barriers for holes were compared with 18 photoemission values from three groups, mostly of simple oxides on GaN. A change of insulator within one group's values was 0.63 eV off, against 1.03 eV for predicting no change, but among the metal oxides alone it was hardly better than predicting no change. Barriers for electrons failed the same check (1.6 eV off, no better than no change), and oxynitrides, the interface's own dipole and the other properties are unchecked.", "properties": {"barrier for holes": {"bar": "missed, with an error in a change of 0.63 eV, where 0.5 was allowed and predicting no change gives 1.03", "least_change_taken_as_resolved": "0.65 eV"}}, "failed": {"barrier for electrons": "an error in a change of 1.63 eV, against a bar of 0.50 and 1.60 for predicting no change"}}, "known_limit": "Against 12 measured cases on GaN and SiC, ten of this method's conduction edges were within about 0.8 eV, as often high as low. MgO's was about 3 eV too low, and that of an oxide of Al and Ti 1.5 eV too high. So a change in the barrier for electrons between insulators was no better than predicting none.", "caveats": ["By our own rule, a cell is partly crystallised if its cations' strongest Bragg peak is over half a perfect crystal's. Glassy ones have 0.15 to 0.4 of it, and some lie between.", "The hybrid's gaps of these glasses can miss those of real films by about 2 eV either way. Silica's is 9.9 eV against a measured 8.9 (Afanas'ev and Stesmans, 2000), and MgO's barriers on GaN are 2.3 eV for holes and 0.1 for electrons, against a measured 1.2 and 2.8 (Supardan and colleagues, 2019)."], "quench_ps": 13.8, "partly_crystallised": false, "density_g_cm3": 4.506, "optical_permittivity_zz": 3.81, "gap_ev": {"r2scan": 4.213, "hse06": 5.269, "dielectric_dependent_pbe0": 6.153, "dielectric_dependent_pbe0_with_vibrations": 5.891}, "cations": {"Mg": {"anions_around": 5.062, "median_bond_angstrom": 2.044}, "Zr": {"anions_around": 6.208, "median_bond_angstrom": 2.112}}, "largest_force_left_ev_angstrom": 0.047, "structure_from_learned_potential": {"lattice_angstrom": [[11.0, 0.0, 0.0], [0.0, 11.0, 0.0], [0.0, 0.0, 11.0]], "sites_fractional": [["O", 0.2845, 0.2912, 0.9741], ["Mg", 0.0084, 0.9666, 0.4933], ["Zr", 0.6302, 0.2845, 0.9329], ["O", 0.4514, 0.1563, 0.2706], ["Mg", 0.5924, 0.7589, 0.1508], ["O", 0.6854, 0.308, 0.1164], ["O", 0.1287, 0.4814, 0.8346], ["Mg", 0.6638, 0.3411, 0.4481], ["O", 0.3106, 0.9686, 0.9822], ["O", 0.8109, 0.8126, 0.9817], ["Zr", 0.8596, 0.7739, 0.7841], ["O", 0.2381, 0.8361, 0.1913], ["O", 0.8797, 0.4969, 0.1593], ["O", 0.5101, 0.985, 0.8505], ["Zr", 0.4531, 0.1001, 0.4535], ["Zr", 0.0845, 0.7765, 0.2844], ["O", 0.2312, 0.1284, 0.7936], ["O", 0.038, 0.026, 0.9594], ["Zr", 0.3821, 0.1233, 0.8985], ["O", 0.2864, 0.8516, 0.7699], ["O", 0.3345, 0.3922, 0.7577], ["Mg", 0.8342, 0.9447, 0.2547], ["O", 0.4215, 0.7495, 0.5266], ["Zr", 0.6246, 0.13, 0.195], ["O", 0.3274, 0.0064, 0.558], ["O", 0.7412, 0.4204, 0.8839], ["O", 0.6569, 0.688, 0.4795], ["O", 0.2155, 0.3108, 0.2624], ["O", 0.8509, 0.1887, 0.5618], ["O", 0.7538, 0.9268, 0.7755], ["Zr", 0.9103, 0.14, 0.9964], ["Zr", 0.5031, 0.5715, 0.451], ["Zr", 0.4646, 0.3378, 0.6356], ["O", 0.1951, 0.6148, 0.2926], ["O", 0.816, 0.4275, 0.4325], ["O", 0.0882, 0.4856, 0.5048], ["O", 0.4307, 0.6298, 0.8548], ["Zr", 0.6883, 0.9422, 0.956], ["O", 0.5602, 0.9607, 0.1118], ["Mg", 0.0845, 0.6708, 0.9395], ["Zr", 0.3306, 0.4767, 0.9354], ["O", 0.4855, 0.6841, 0.2931], ["O", 0.5637, 0.4447, 0.3368], ["O", 0.7813, 0.0405, 0.1078], ["O", 0.6382, 0.0034, 0.3365], ["Zr", 0.1946, 0.1322, 0.6059], ["Mg", 0.1394, 0.4505, 0.3386], ["O", 0.1224, 0.822, 0.463], ["Zr", 0.4129, 0.8188, 0.8997], ["Zr", 0.2644, 0.8268, 0.5904], ["Mg", 0.1309, 0.9488, 0.818], ["O", 0.4954, 0.1851, 0.0386], ["Zr", 0.8541, 0.6724, 0.1134], ["Zr", 0.9188, 0.4485, 0.8443], ["O", 0.3914, 0.4764, 0.1263], ["Mg", 0.1247, 0.9492, 0.0932], ["O", 0.7546, 0.7811, 0.2337], ["O", 0.0962, 0.121, 0.4474], ["Zr", 0.3282, 0.6483, 0.1752], ["Zr", 0.2039, 0.4849, 0.6473], ["O", 0.1827, 0.6622, 0.638], ["O", 0.7238, 0.6381, 0.7626], ["O", 0.1102, 0.2992, 0.6548], ["O", 0.8912, 0.453, 0.6688], ["Zr", 0.6139, 0.5928, 0.8958], ["Mg", 0.3439, 0.2671, 0.1512], ["O", 0.7315, 0.2159, 0.3278], ["O", 0.1008, 0.9789, 0.6458], ["Mg", 0.6215, 0.049, 0.719], ["O", 0.5925, 0.7809, 0.9257], ["O", 0.8459, 0.9337, 0.4365], ["Zr", 0.9498, 0.3307, 0.5371], ["Mg", 0.0364, 0.6598, 0.5238], ["Zr", 0.5588, 0.8451, 0.4344], ["Mg", 0.819, 0.756, 0.4325], ["Mg", 0.7439, 0.0818, 0.4668], ["Mg", 0.5731, 0.4615, 0.1591], ["O", 0.0031, 0.3233, 0.3516], ["O", 0.7393, 0.1339, 0.9002], ["O", 0.5777, 0.9767, 0.5585], ["O", 0.0238, 0.7442, 0.1059], ["Mg", 0.7587, 0.5657, 0.6005], ["O", 0.3636, 0.4824, 0.5391], ["O", 0.9544, 0.2166, 0.1569], ["Zr", 0.1006, 0.1718, 0.2719], ["O", 0.5157, 0.4306, 0.934], ["O", 0.6575, 0.6022, 0.0779], ["O", 0.9142, 0.6089, 0.9266], ["O", 0.0317, 0.7999, 0.8288], ["Mg", 0.152, 0.2881, 0.8428], ["O", 0.8855, 0.7126, 0.6028], ["O", 0.3458, 0.2344, 0.5364], ["O", 0.9521, 0.6761, 0.3517], ["O", 0.5988, 0.459, 0.5846], ["Zr", 0.377, 0.9609, 0.1752], ["O", 0.2348, 0.0862, 0.1708], ["O", 0.5188, 0.2158, 0.7824], ["Zr", 0.8476, 0.352, 0.2555], ["O", 0.5791, 0.2113, 0.5353], ["O", 0.4149, 0.9312, 0.353], ["O", 0.2417, 0.6243, 0.0099], ["O", 0.021, 0.9614, 0.2461], ["O", 0.9781, 0.2826, 0.9004], ["O", 0.4243, 0.7818, 0.0851]]}, "structure_after_r2scan": {"lattice_angstrom": [[11.098, 0.068, -0.029], [0.068, 10.826, -0.097], [-0.029, -0.097, 11.05]], "sites_fractional": [["O", 0.2853, 0.2928, 0.9734], ["Mg", 0.002, 0.976, 0.4987], ["Zr", 0.6305, 0.2833, 0.9361], ["O", 0.4467, 0.1569, 0.2698], ["Mg", 0.5933, 0.76, 0.1473], ["O", 0.6822, 0.3104, 0.1195], ["O", 0.1292, 0.4848, 0.8341], ["Mg", 0.6653, 0.3398, 0.4495], ["O", 0.3128, 0.9717, 0.9821], ["O", 0.8123, 0.8145, 0.9817], ["Zr", 0.86, 0.7721, 0.7839], ["O", 0.237, 0.836, 0.1905], ["O", 0.8807, 0.496, 0.1579], ["O", 0.5099, 0.9832, 0.8521], ["Zr", 0.4545, 0.0968, 0.4501], ["Zr", 0.0867, 0.7784, 0.2867], ["O", 0.2333, 0.1291, 0.7928], ["O", 0.0381, 0.0245, 0.9599], ["Zr", 0.3823, 0.1262, 0.8988], ["O", 0.2893, 0.853, 0.7684], ["O", 0.3361, 0.3918, 0.758], ["Mg", 0.8382, 0.9474, 0.2531], ["O", 0.4194, 0.7458, 0.5215], ["Zr", 0.6209, 0.1317, 0.1975], ["O", 0.3248, 0.0034, 0.5493], ["O", 0.7423, 0.4163, 0.8853], ["O", 0.6571, 0.6854, 0.4772], ["O", 0.2115, 0.3144, 0.2608], ["O", 0.8596, 0.1832, 0.558], ["O", 0.7508, 0.9239, 0.7763], ["Zr", 0.9102, 0.1402, 0.9966], ["Zr", 0.5016, 0.5678, 0.4543], ["Zr", 0.4683, 0.3362, 0.6386], ["O", 0.1994, 0.617, 0.2941], ["O", 0.815, 0.4293, 0.4347], ["O", 0.0887, 0.4856, 0.5049], ["O", 0.4329, 0.6303, 0.8534], ["Zr", 0.6882, 0.9432, 0.9578], ["O", 0.561, 0.9615, 0.1134], ["Mg", 0.0863, 0.6648, 0.9356], ["Zr", 0.3333, 0.4784, 0.9334], ["O", 0.4888, 0.6787, 0.2903], ["O", 0.5615, 0.438, 0.3388], ["O", 0.7786, 0.0438, 0.1107], ["O", 0.6269, 0.0099, 0.344], ["Zr", 0.1983, 0.1328, 0.6061], ["Mg", 0.1329, 0.4563, 0.3363], ["O", 0.1196, 0.825, 0.4644], ["Zr", 0.4141, 0.8194, 0.9001], ["Zr", 0.2634, 0.8258, 0.5899], ["Mg", 0.1309, 0.9483, 0.8171], ["O", 0.4949, 0.1877, 0.0397], ["Zr", 0.8568, 0.6727, 0.1124], ["Zr", 0.916, 0.4457, 0.8429], ["O", 0.3939, 0.4755, 0.1247], ["Mg", 0.1205, 0.9445, 0.0933], ["O", 0.7552, 0.7825, 0.2327], ["O", 0.0953, 0.1289, 0.4505], ["Zr", 0.3298, 0.651, 0.1762], ["Zr", 0.2049, 0.4837, 0.6475], ["O", 0.1814, 0.6637, 0.638], ["O", 0.7271, 0.6345, 0.7639], ["O", 0.1107, 0.3013, 0.6564], ["O", 0.8909, 0.4497, 0.6682], ["Zr", 0.6162, 0.5909, 0.8954], ["Mg", 0.3427, 0.2765, 0.1523], ["O", 0.7347, 0.2146, 0.3273], ["O", 0.1033, 0.9808, 0.646], ["Mg", 0.6155, 0.0408, 0.7187], ["O", 0.5933, 0.7797, 0.9306], ["O", 0.8445, 0.9353, 0.4331], ["Zr", 0.9542, 0.3287, 0.5348], ["Mg", 0.0356, 0.6627, 0.5246], ["Zr", 0.5556, 0.8404, 0.4309], ["Mg", 0.8186, 0.7544, 0.4282], ["Mg", 0.7416, 0.0846, 0.467], ["Mg", 0.5728, 0.4668, 0.1648], ["O", 0.0007, 0.3267, 0.3499], ["O", 0.7414, 0.1326, 0.9025], ["O", 0.5691, 0.9684, 0.5612], ["O", 0.0237, 0.7465, 0.1069], ["Mg", 0.7599, 0.5645, 0.5978], ["O", 0.3652, 0.4802, 0.5422], ["O", 0.9534, 0.2172, 0.1568], ["Zr", 0.099, 0.1725, 0.2725], ["O", 0.5165, 0.4303, 0.9293], ["O", 0.6598, 0.6002, 0.0766], ["O", 0.9155, 0.6077, 0.9273], ["O", 0.0315, 0.798, 0.8279], ["Mg", 0.1513, 0.2893, 0.8448], ["O", 0.8835, 0.7134, 0.6011], ["O", 0.3504, 0.2327, 0.5407], ["O", 0.9556, 0.6754, 0.3489], ["O", 0.5993, 0.4588, 0.5859], ["Zr", 0.3749, 0.9639, 0.1731], ["O", 0.2306, 0.0857, 0.1709], ["O", 0.5207, 0.2128, 0.7833], ["Zr", 0.8452, 0.3534, 0.2565], ["O", 0.5834, 0.2072, 0.5344], ["O", 0.4132, 0.9269, 0.3473], ["O", 0.2441, 0.6273, 0.0098], ["O", 0.0216, 0.9659, 0.2472], ["O", 0.9801, 0.2816, 0.9022], ["O", 0.4248, 0.7826, 0.0859]]}, "run_times": ["r²SCAN and HSE06 on the channel's crystal in our DFT code (4 atoms): 11 s on 16 vCPUs (Intel Xeon).", "melt, quench and vibrations of the glass with PET-MAD, 6 runs (104 atoms): 2,075 to 2,590 s each on 4 vCPUs (AMD EPYC).", "r²SCAN relaxation of the glass in our DFT code, 6 runs (104 atoms): 105 to 315 s each on 16 vCPUs (AMD EPYC, Intel Xeon).", "levels of the glass in our DFT code, once with HSE06 and twice with dielectric-dependent PBE0, 6 runs (104 atoms): 206 to 474 s each on 16 vCPUs (AMD EPYC, Intel Xeon).", "melt and quench of the insulator on the channel with PET-MAD, 10 runs (294 atoms): 621 to 2,118 s each on 16 vCPUs (AMD EPYC, Intel Xeon).", "r²SCAN relaxation of the stack in our DFT code, 10 runs (384 atoms): 362 to 664 s each on 16 vCPUs (AMD EPYC, Intel Xeon)."]}